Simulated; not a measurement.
{"film": "amorphous In–Ga–Zn oxide (In:Ga:Zn = 2:3:1)", "defect": "an oxygen vacancy", "method": "Plane-wave PAW DFT in VASP 6.6.1, with the potentials In_d, Ga_d_GW, Zn, O and H, at 450 eV, in a periodic amorphous cell of about 72 metal atoms, made self-consistent at the one k-point (¼, ¼, ¼). Each run begins with a rough one in PBEsol, which in a charged cell gives a BRMIX warning, as it starts from neutral atoms. Every run is a single point at a structure that r²SCAN relaxed in our DFT code, in a cell that a learned potential had quenched. A defect's structure is a minimum from a search about one site. It needn't be the lowest there, nor its charge the stable one. The cell has one defect for about 100 O, and a uniform background cancels any charge. Its O are matched to the perfect film's by the least movement, which also names any vacant site, and a distance from the defect is from the nearest of that site and its H. r²SCAN and LAK are meta-GGAs, and HSE06 is a screened hybrid. A quadrupole coupling, as NMR sees it, is C_Q = eQV_zz/h, where V_zz is the largest principal value in size of the electric field gradient at the nucleus, with the atoms at rest and no spin. η is that tensor's asymmetry, from 0 to 1, and near 1 the sign of C_Q means little. Q is 2.85783 for ²H, −25.58 for ¹⁷O, 772 for ¹¹⁵In, 107 for ⁷¹Ga and 122 for ⁶⁷Zn, in mb (Pyykkö, Mol. Phys. 116, 1328, 2018), the last good to 8%. The cores are frozen, so their polarisation is left out. The atoms described are any H, any hydroxyl's O, the nearest metal to any H on metal and, where electrons are trapped, the nearby metal or pair of metals whose spheres gain most s electrons in r²SCAN. Beside an H, those must also match the metals that hold the electrons in our DFT code. If that leaves no O or no metal, the most changed one is added, which is that within 4 Å whose 1s level the defect moves most, up or down. In, Ga and Zn count as bonded to O within 2.65, 2.35 and 2.5 Å, and to H within 2.45, 2.2 and 2.25, and H to O within 1.3.", "film's_making": "The film is modelled by 8 cubic, periodic and stoichiometric cells of 174 atoms, with no surface and no hydrogen of their own. A learned potential cooled each from a melt, at 10 K/ps from 1,900 to 700 K, at no pressure. r²SCAN relaxed the cells to zero pressure, though a cube keeps a shear stress of about 1 GPa, and aged them: it put a vacancy (neutral, and +2) or a proton at each O, or a hydride beside each metal atom, relaxed, undid that and relaxed again, and kept any form that was over 0.04 eV lower with no O–O or metal–metal bond. A wider search can still find lower ones. A sputtered or ALD film isn't made so, and its structure may differ.", "known_errors": "Against PySCF's r²SCAN with all electrons in 11 small molecules, the gradients at In, Ga and Zn were on average 10 to 12% too small with the usual potentials, and 2 to 4% with semicore ones, which free the next s and p shells. With either they were about 4% too small at O, and 3% too large at H. In four cells of amorphous InGaZnO₄, semicore potentials raised In's by 10%, Ga's by 9% and Zn's by 4%. No value here is corrected for that. In five defects' cells with the usual potentials, a cutoff of 600 eV or four k-points moved an element's in r²SCAN by under 1% on average. No larger cell was tried, and no second code has repeated a film.", "lab_check": "Against seven measured couplings of Zn, Ga and O in crystalline oxides and hydroxides, r²SCAN's median miss was 20%, which misses our bar of 15%, LAK's 20% and HSE06's 18%. r²SCAN's were 20 to 26% too small at three Ga, 43% at the one Zn, and up to 17% too large at three O. With semicore potentials, which we tried afterwards, its median miss was 18%. We found none at In or H, or in a film.", "series": "Quadrupole couplings: oxygen vacancies in amorphous In–Ga–Zn oxide (In:Ga:Zn = 2:3:1)", "cell": {"name": "cell 6, site 103", "atoms_with_no_defect": "In24 Ga36 Zn12 O102", "side_Å": 13.13, "film's_density_g/cm³": 5.81}, "charge": "0", "metals_about_the_vacant_site_in_the_perfect_film": "InGa2", "atoms_within_4_Å_of_the_defect_or_described_below,_by_their_numbers_in_this_cell,_xyz_in_Å": "the vacant site: 0.00 0.00 0.00; Ga 24: 0.10 1.42 0.81; In 1: -0.77 0.42 -1.51; Ga 49: 0.18 -2.18 -0.05; O 94: 0.04 -1.59 -1.82; O 105: -1.08 0.91 2.28; O 85: 1.95 -1.99 0.43; O 81: -1.06 -2.21 1.46; O 158: 1.62 1.43 1.91; Zn 66: -2.14 -0.68 1.89; In 8: 2.77 -0.30 1.44; O 138: 0.12 3.21 0.23; O 98: -2.22 2.02 -1.21; O 118: -3.32 0.02 0.50; O 126: -2.48 -0.59 -2.32; O 141: 1.40 -0.96 3.01; O 80: -0.10 1.59 -3.18; Zn 65: 0.58 0.76 3.66; O 101: 2.36 -0.12 -2.99; Ga 30: -3.61 -1.02 -1.00; O 152: -0.60 -3.81 -0.48", "about_this_form": ["The perfect film here is a lower form of the cell, to which the search for this defect led."], "nuclei": [{"nucleus": "¹⁷O of atom 81", "is": "the most changed O within 4 Å", "neighbours_(and_how_many_O_each_metal_has)": "Zn at 1.92 Å (4 O), Ga at 1.95 Å (4 O), In at 2.19 Å (5 O), In at 2.46 Å (6 O)", "from_the_defect_Å": 2.85, "in_the_perfect_film": "Zn at 1.90 Å (4 O), Ga at 2.06 Å (5 O), In at 2.15 Å (6 O), In at 2.33 Å (6 O)", "moved_from_there_Å": 0.17, "in_the_perfect_film_in_r²SCAN": {"C_Q_MHz": -1.79, "η": 0.44}, "C_Q_MHz": {"r²SCAN": -3.03, "LAK": -3.03, "HSE06": -3.05}, "η": {"r²SCAN": 0.47, "LAK": 0.45, "HSE06": 0.46}}, {"nucleus": "¹¹⁵In of atom 1", "is": "a metal with a share of the trapped electrons", "neighbours": "O at 2.14, 2.15, 2.18 and 2.19 Å; nearest metal Ga at 2.68 Å", "from_the_defect_Å": 1.75, "in_the_perfect_film": "O at 2.07, 2.08, 2.09, 2.14 and 2.18 Å; nearest metal Ga at 3.09 Å", "moved_from_there_Å": 0.39, "s_electrons_gained_in_r²SCAN": 0.09, "in_the_perfect_film_in_r²SCAN": {"C_Q_MHz": 106, "η": 0.51}, "C_Q_MHz": {"r²SCAN": 216, "LAK": 219, "HSE06": 227}, "η": {"r²SCAN": 0.73, "LAK": 0.83, "HSE06": 0.78}}, {"nucleus": "⁷¹Ga of atom 24", "is": "a metal with a share of the trapped electrons", "neighbours": "O at 1.87, 1.88 and 1.95 Å; nearest metal In at 2.68 Å", "from_the_defect_Å": 1.64, "in_the_perfect_film": "O at 1.82, 1.86, 1.86 and 1.89 Å; nearest metal Zn at 2.83 Å", "moved_from_there_Å": 0.29, "s_electrons_gained_in_r²SCAN": 0.09, "in_the_perfect_film_in_r²SCAN": {"C_Q_MHz": -14.5, "η": 0.88}, "C_Q_MHz": {"r²SCAN": 17.3, "LAK": 17.9, "HSE06": 18.0}, "η": {"r²SCAN": 0.72, "LAK": 0.82, "HSE06": 0.72}}], "other_atoms_within_4_Å": {"columns": "the atom (and its neighbours), its distance from the defect in Å, C_Q in MHz in the perfect film in r²SCAN, the same here in r²SCAN, LAK and HSE06, and η here in r²SCAN", "rows": ["Ga 49 (4 O, was 5 O) 2.19 -14.3 26.4 26.4 27.1 0.25", "O 94 (In2Ga, was In2Ga2) 2.41 2.54 -4.77 -4.59 -4.92 0.95", "O 105 (Ga2Zn2) 2.68 2.61 2.89 2.74 2.95 0.78", "O 85 (In2Ga) 2.82 4.98 5.90 5.54 6.09 0.51", "O 158 (In2GaZn) 2.88 -2.26 2.15 2.06 2.18 0.96", "Zn 66 (4 O) 2.94 21.4 20.6 21.0 20.8 0.37", "In 8 (5 O) 3.14 -120 141 137 147 0.43", "O 138 (InGa2) 3.22 5.55 4.97 4.73 5.11 0.23", "O 98 (In2Ga) 3.24 5.53 5.04 4.65 5.26 0.47", "O 118 (In2GaZn) 3.36 2.24 2.01 1.92 2.00 0.93", "O 126 (In2Ga) 3.45 5.38 5.80 5.42 6.02 0.52", "O 141 (In3Zn) 3.46 -1.85 -2.05 -1.98 -2.13 0.23", "O 80 (InGa2) 3.55 5.11 5.42 5.15 5.57 0.33", "Zn 65 (5 O) 3.78 28.6 32.1 32.8 32.1 0.17", "O 101 (InGa2) 3.81 4.73 4.63 4.21 4.83 0.54", "Ga 30 (4 O) 3.88 -20.6 -23.8 -23.8 -25.0 0.63", "O 152 (InGa3) 3.88 -2.01 -1.79 -1.71 -1.83 0.59"]}, "run_times": ["r²SCAN ground state, with core levels and field gradients, in VASP, 2 runs (173 to 174 atoms): 512 to 803 s each on 16 vCPUs (AMD EPYC, Intel Xeon).", "LAK ground state, with core levels and field gradients, in VASP (173 atoms): 962 s on 16 vCPUs (AMD EPYC).", "HSE06 ground state, with core levels and field gradients, in VASP (173 atoms): 3,805 s on 16 vCPUs (AMD EPYC)."]}